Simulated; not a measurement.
{"step": "TaNI4* + H* → TaNI3* + HI*", "face": "ε-TaN(10-11)", "about": "Part of a network of reactions for the thermal atomic layer deposition of TaN on itself. The slab was cut from the crystal at rev-vdW-DF2's lattice (a = 5.210, c = 2.913 Å), and is 9.2 Å thick, with its lowest 58% of atoms held and N outermost. In rev-vdW-DF2 it had the lowest surface energy of 12 endings with the film's own formula, of 4 low-index faces that aren't polar, each in its smallest cell. In rev-vdW-DF2's tests of this slab with Cl, CO and an adatom, a finer k-mesh than the energies' moved an energy of adsorption by up to 0.02 eV (0.7%), a wider cell (where the site was the same) by 0.006 eV (0.3%), and more held layers by 0.03 eV (1.1%), where the percentages are of those energies' mean size. Vibrations are taken on a rigid slab, so by the reduced mass the stretch of a bond to one of its N, other than H's, can be a quarter or more too low. The film is taken to be this form of the crystal, though it may grow in another, or be amorphous.", "method": "Plane-wave PAW DFT in our DFT code. rev-vdW-DF2 made the structures and vibrations, from starts that learned potentials proposed, and r²SCAN+rVV10, optB88-vdW and RPBE are single points on those structures. optB88-vdW is close kin to rev-vdW-DF2, so their agreement shows little, and RPBE has no dispersion, so it binds large fragments too weakly. A star marks what is adsorbed. Each fragment is alone in its cell on a clean face, where a film that grows is crowded and rough. Energies are electronic, with no zero-point energy unless they say so. The slab is Ta48N48, with its lowest 56 atoms held, in a cell of 1.12 nm² by 27.5 Å, with a dipole correction. Its k-mesh is 2×2 shifted for structures and 3×3 shifted for energies, which are extrapolated from a Gaussian smearing of 0.2 eV. Each energy had a search for lower electronic states. rev-vdW-DF2's also tested for a magnet, and the other methods have spin only where it found one. Wavenumbers are with the slab held still, so by the reduced mass the stretch of a bond to one of its atoms is too low, by up to about half where that atom is much the lighter. Reactants and products are each at their lowest found, and apart, from runs that aren't among those timed here. Atoms count as bonded within 1.22 times the sum of their covalent radii plus 0.1 Å, and hollows of different stacking aren't told apart.", "search": "The learned potential PET-MAD began 36 scans and 80 guesses with the bonds half made, and refined the lowest. DFT tried 1 of the lowest paths, and a lower one may exist. Moves between sites and conformers are taken to be faster than the step. One calculator jumped between all these structures, which is the likely cause of any warning on its trajectory's energy.", "known_errors": ["Against 15 barriers of small molecules on Ru, Rh, Ir and NiAl, derived from measurements (three are those of functionals that match molecular beams, one of them RPBE), the mean absolute error was 0.41 eV (46% of the mean size) in rev-vdW-DF2, 0.50 (55%) in r²SCAN+rVV10, 0.35 (39%) in optB88-vdW and 0.16 (18%) in RPBE. On average rev-vdW-DF2 put the 7 from the gas 0.56 eV (77%) too low, the 5 splittings on the surface 0.29 eV (31%) too low and the 3 recombinations 0.28 eV (22%) too high. In rev-vdW-DF2, 29 differences between them of over 0.2 eV (0.87 on average) were 58% off, and 86% had the right sign. So rev-vdW-DF2 missed our pass mark (0.2 eV and 25%, with differences under 50% off and 85% right in sign). RPBE met it. Trends between faces are barely tested. No measured case had a halogen, a precursor or a large ligand, or was on Mo or a silicide.", "In all 26 whole reactions that were checked against tabulated enthalpies (of metal halides, carbonyls and RuO₄), all four methods put the way from the gaseous precursor to the film too far uphill, by a mean 1.6 to 1.9 eV a molecule (47% to 57% of the mean size). Their spread doesn't show this error, and how it's shared among the steps is unknown.", "A random 162 steps were searched again on PET-MAD alone, about three times as hard and from another seed. In rev-vdW-DF2 its top was over 0.1 eV lower (about 14% of a typical barrier) in 24, and that much higher in 11. Only 10 of the lower ones were converged saddles that lead to the products, and those were at most 0.5 eV lower.", "As a test of the program alone, VASP made r²SCAN+rVV10 single points on the same structures for 1099 steps of smaller fragments without spin. Its barriers differed from our DFT code's by a mean 0.004 eV (0.6% of their mean size), and by at most 0.03."], "outcome": "On the lowest proposed path DFT couldn't converge this step's saddle, so the barrier is only an estimate, which may be too high or too low. The top is no stationary point: DFT relaxed it with its reacting coordinates held where PET-MAD's path was highest, and with springs on any other bond within the adsorbate that was about to part. ", "reaction_energy_eV": {"rev-vdW-DF2": 1.12, "r²SCAN+rVV10": 1.2, "optB88-vdW": 1.17, "RPBE": 0.93, "range": "0.27 eV, 24% of their mean size (0.08 eV without RPBE)", "signs": "agree"}, "in_rev-vdW-DF2": {"apart": {"TaNI4*": "Ta to 1 N and 2 Ta; I to 2 Ta; I to 1 Ta (×2); N to 2 Ta", "H*": "H to 2 Ta", "TaNI3*": "Ta to 1 N and 2 Ta; I to 1 Ta; I to 2 Ta; N to 2 Ta", "HI*": "I to 2 Ta"}, "at_the_top": {"bonds_to_the_slab_Å": {"Ta1–N(s)": [2.03], "Ta1–Ta(s)": [2.89, 2.9], "I2–Ta(s)": [2.95], "I3–Ta(s)": [2.88], "I4–Ta(s)": [2.88], "N6–Ta(s)": [2.09, 2.15]}, "own_bonds_Å": {"Ta1–I3": 2.94, "Ta1–I4": 3.0, "Ta1–I5": 2.81, "Ta1–N6": 1.89, "I2–H7": 1.61}, "bader_charge_e": -1.04, "bader_charges_e": {"Ta1": 1.74, "I2": 0.04, "I3": -0.43, "I4": -0.46, "I5": -0.5, "N6": -1.4, "H7": -0.02}, "work_function_eV": {"clean": 4.28, "with_it": 4.65}, "d_band_centre_of_the_bonded_atoms_when_clean_eV": 0.88, "largest_move_of_a_slab_atom_Å": 0.17, "wavenumbers_cm-1": "293i 22 28 29 38 47 56 71 75 88 90 104 112 127 133 199 319 350 452 741 2113", "structure_Å": "Ta1 0.00 0.00 1.63; I2 3.42 3.30 2.43; I3 -2.68 1.06 2.22; I4 2.25 -1.93 2.11; I5 0.70 0.82 4.23; N6 -0.95 -1.25 0.59; H7 2.28 2.35 3.06; Ta(s) 1.32 0.31 -0.93; Ta(s) -1.96 0.33 -0.47; N(s) -0.19 1.32 0.11; Ta(s) 3.53 2.92 -0.49; Ta(s) 3.48 -2.28 -0.47; Ta(s) -0.58 -2.32 -1.17"}}, "run_times": ["a search for a fragment's poses with the learned potential PET-MAD (102 atoms): 895 s on 16 vCPUs (AMD EPYC).", "a search for a step's saddles with the learned potential PET-MAD (103 atoms): 1,569 s on 16 vCPUs (AMD EPYC).", "rev-vdW-DF2 search for a saddle and its ends in our DFT code, with the learned potential PET-MAD choosing the steps (103 atoms): 936 s on 16 vCPUs (AMD EPYC).", "rev-vdW-DF2 relaxation of a slab in our DFT code (96 atoms): 72 s on 16 vCPUs (AMD EPYC).", "rev-vdW-DF2 single point on a slab in our DFT code, with a search for lower electronic states, 3 runs (96 to 103 atoms): 88 to 877 s each on 16 vCPUs (AMD EPYC, Intel Xeon).", "r²SCAN+rVV10 single point on a slab in our DFT code, with a search for lower electronic states, 2 runs (96 to 103 atoms): 280 to 367 s each on 16 vCPUs (AMD EPYC, Intel Xeon).", "optB88-vdW single point on a slab in our DFT code, with a search for lower electronic states, 2 runs (96 to 103 atoms): 124 to 127 s each on 16 vCPUs (AMD EPYC, Intel Xeon).", "RPBE single point on a slab in our DFT code, with a search for lower electronic states, 2 runs (96 to 103 atoms): 79 to 103 s each on 16 vCPUs (AMD EPYC, Intel Xeon).", "rev-vdW-DF2 force constants of an adsorbate by finite differences in our DFT code, 2 runs (103 atoms): 507 to 1,878 s each on 16 vCPUs (AMD EPYC, Intel Xeon)."]}